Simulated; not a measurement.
{"formula": "Mg8IrZn2", "space_group": "Imm2", "property": "orbital make-up of the electronic states", "method": {"name": "r²SCAN, with Löwdin's projections of the states", "program": "our DFT code", "known_error": "In our tests on 61 crystals, our DFT code and VASP agreed within 0.05 eV on a centre and 1 point on a share nine times in ten, but another choice of orbitals often changes a share by 10 to 60% of itself, and typically moves a centre by 0.1 eV, or by 0.3 for an early metal's d and 0.7 for a metal's p."}, "notes": ["Our DFT code projects the states on free atoms' orbitals, made orthogonal by Löwdin's method, and our own script averages over energy, so counts and shares are approximate.", "A shell's centre is the mean energy of the middle 80% of its filled states, over all its element's atoms, and its marks are the means around their 10% and 90% points. Its count includes its share of the bonds, so a formally empty shell has one too.", "In our tests against measurement (in arXiv:1505.05245 and arXiv:2007.11150), r²SCAN put the d states of Zn and Cd 1.6 to 3.2 eV too high.", "Energies are from the Fermi level, and states are counted down to −12 eV, or −17 for Zn 3d. A shell may have gaps between its marks, so its centre is a mean and needn't be a level. Weight in a distant band can pull a mark far out, and the centre too.", "Densities of states are of both spins, and are converged to about 5%, except beside narrow peaks and in dips. Those at the Fermi level are averaged over about 0.1 eV, so beside a steep edge they take in its tail.", "These states are calculated without spin–orbit coupling, which would split Ir 5d."], "caution": "Some of these results are doubtful; see the notes after them.", "values": {"filled_shells": {"Ir 5d": {"electrons_per_atom": 8.8, "centre_eV": -2.2, "lower_mark_eV": -3.2, "upper_mark_eV": -1.1}, "Zn 3d": {"electrons_per_atom": 10.0, "centre_eV": -7.54, "lower_mark_eV": -7.6, "upper_mark_eV": -7.5}}, "states_at_the_fermi_level_per_eV_per_atom": 0.34, "mean_states_per_eV_per_atom_in_ranges_from_the_fermi_level": {"−1.5 to 0 eV": 0.42, "−0.3 to 0 eV": 0.36, "0 to 0.3 eV": 0.33, "0 to 1.5 eV": 0.31}, "shares_at_the_fermi_level_percent": {"Ir 5d": 9, "the rest": 91}, "states_at_the_fermi_level_per_eV_per_atom_of_its_element": {"Ir 5d": 0.35, "Zn 3d": 0.003}}, "structure": {"cell": {"a": 4.514, "b": 14.175, "c": 6.639}, "sites": [["Mg", "2a", 0, 0, 0], ["Mg", "2b", 0, 0.5, 0.1707], ["Mg", "4d", 0, 0.1544, 0.6345], ["Mg", "4d", 0, 0.1992, 0.1305], ["Mg", "4d", 0, 0.3982, 0.8074], ["Ir", "2a", 0, 0, 0.4016], ["Zn", "4d", 0, 0.3412, 0.4092]], "relaxed_in": "r²SCAN", "starting_structure": "a calculated one from the Alexandria database"}, "ground_state": {"method": "r²SCAN", "program": "our DFT code", "energy_above_hull_meV_per_atom": 54, "magnetic_order": "none"}, "notes_on_the_results": {"notes": ["Within 1.5 eV of the Fermi level the density of states, per eV and atom and averaged over about 0.1 eV, is highest (0.50) at −0.85 eV. Within 1.5 eV of the Fermi level it is lowest (0.26) at the upper end of that range.", "The rest of the states lies in shells that aren't named, such as most elements' outer s, or in no orbital, as between the atoms. At the Fermi level it is so large that the named shells are a poor description. Most metals' empty p shells aren't projected on, so their neighbours' counts and shares take in part of that weight."]}, "run_times": {"this_property": ["Our DFT code, r²SCAN single point with density of states (11 atoms, 8×8×8 k-mesh, 15×15×15 k-mesh for the density of states): 77 s on 16 vCPUs (AMD EPYC)."]}}